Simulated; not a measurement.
{"fragment": "IrCl(CO)3", "formula": "IrC3O3Cl", "covered_by": "Si*, 12 in the cell, or 7.6 a nm²", "face": "IrSi(011)", "about": "Part of a network of reactions for the thermal atomic layer deposition of IrSi on itself. The slab was cut from the crystal at rev-vdW-DF2's lattice (a = 5.556, b = 3.295, c = 6.265 Å), and is 7.4 Å thick, with its lowest 50% of atoms held and Si outermost. In rev-vdW-DF2 it had the lowest surface energy, by only 1 to 3%, of 38 endings of 9 low-index faces that aren't polar, each in its smallest cell, at chemical potentials midway between those of the film's equilibria with its two neighbouring solids. In rev-vdW-DF2's tests of this slab with Cl, CO and an adatom, a finer k-mesh than the energies' moved an energy of adsorption by up to 0.03 eV (1.6%), and more held layers by 0.07 eV (4.1%), where the percentages are of those energies' mean size.", "method": "Plane-wave PAW DFT in our DFT code. rev-vdW-DF2 made the structures and vibrations, from starts that learned potentials proposed, and r²SCAN+rVV10, optB88-vdW and RPBE are single points on those structures. optB88-vdW is close kin to rev-vdW-DF2, so their agreement shows little. RPBE has no dispersion, so it binds large fragments too weakly, to the slab and to each other. A star marks what is adsorbed. Energies are electronic, with no zero-point energy unless they say so. PET-MAD ran with D3 dispersion. The slab is Ir48Si48, with its lowest 48 atoms held, in a cell of 1.57 nm² by 25 Å, with a dipole correction. Its k-mesh is 2×2 shifted for structures and 2×2 shifted for energies, which are extrapolated from a Gaussian smearing of 0.2 eV. Each energy had a search for lower electronic states. rev-vdW-DF2's also tested for a magnet, and the other methods have spin only where it found one. In a bond or a structure the slab's atoms are marked (s) and the layer's (l), and z is from the slab's highest atom under the layer alone. Atoms count as bonded within 1.22 times the sum of their covalent radii plus 0.1 Å, and hollows of different stacking aren't told apart. Wavenumbers are with the slab held still, so by the reduced mass the stretch of a bond to one of its atoms is too low, by up to about half where that atom is much the lighter. The layer is held still too, so the stretch of a heavy atom's bond to one of its light atoms can be several times too low. The layer serves as the surface. Its atoms stay near their places in the lowest arrangement found in which all touch the slab, and none of the slab's moves by over about 1.8 Å. Each energy is taken against that layer alone. Whatever the equation names is added to the whole layer. Whether such a layer would form, or last at a process's temperature, isn't tested here.", "the_layer_alone_in_rev-vdW-DF2": {"copies_by_their_bonds": {"Si to 2 Ir and 1 Si": 8, "Si to 2 Ir": 4}, "contacts_of_bonding_length_between_copies": {"Si–Si": 12}}, "known_errors": ["Against 9 binding energies of H, O and small molecules on Ru, Rh and Ir, derived from measurements, the mean absolute error was 0.33 eV (29% of the mean size) in rev-vdW-DF2, 0.49 (43%) in r²SCAN+rVV10, 0.33 (29%) in optB88-vdW and 0.29 (25%) in RPBE. In rev-vdW-DF2, all of them were too strong. RPBE's error is mostly that of NH₃ and two alkanes, which it binds too weakly or not at all. In rev-vdW-DF2, 7 differences between them of over 0.2 eV (0.61 on average) were 25% off, and 100% had the right sign. So rev-vdW-DF2 missed our pass mark (0.2 eV and 25%, with differences under 50% off and 85% right in sign). Trends between faces are barely tested. No measured case had a halogen, a precursor or a large ligand, or was on Mo or a compound.", "In all 26 whole reactions that were checked against tabulated enthalpies (of metal halides, carbonyls and RuO₄), all four methods put the way from the gaseous precursor to the film too far uphill, by a mean 1.6 to 1.9 eV a molecule (47% to 57% of the mean size). Their spread doesn't show this error, and how it's shared among the steps is unknown.", "That check is of clean faces. Among spectators only two values were checked, water's binding among O on Ru and CO's barrier to burning among O on Rh (with 0.44 of a layer, against the measured 0.5), and the mean absolute error was 0.18 eV (20% of the mean size) in rev-vdW-DF2, 0.33 (37%) in r²SCAN+rVV10, 0.18 (21%) in optB88-vdW and 0.27 (30%) in RPBE. These are too few for a pass.", "A lower arrangement may exist. A fragment that is no step's reactant has seldom had such a start.", "Of 161 random states and tops on covered faces, a search twice as long from another seed found one lower by over 0.1 eV for 29 (18%), by 1.12 eV at most, and only a higher one for 25. It found one for 1 of the 2 that had none.", "In 14 random cases with no spin in the narrower cells, VASP's r²SCAN+rVV10 gave the saddles' heights over their two ends within 0.008 eV of this program's on average (1.0% of their mean size), and 0.04 eV at worst."], "search": "The learned potential PET-MAD relaxed 112 starts, and then 96 changes to the lowest. The starts brought the free molecule down onto the layer, and as that could bond its centre to the surface, 72 more were docked. Another learned potential relaxed the lowest again, with more starts. DFT relaxed 5 of the proposed structures.", "reaction": "IrCl(CO)3(g) → IrCl(CO)3*", "its_energy_eV": {"covered": {"rev-vdW-DF2": -2.9, "r²SCAN+rVV10": -3.39, "optB88-vdW": -2.93, "RPBE": -1.3, "range": "2.09 eV, 79% of their mean size (0.49 eV without RPBE)", "signs": "agree"}, "clean": {"rev-vdW-DF2": -2.97, "r²SCAN+rVV10": -3.44, "optB88-vdW": -2.88, "RPBE": -1.57}}, "rise_from_the_clean_face_eV": {"rev-vdW-DF2": 0.06, "r²SCAN+rVV10": 0.05, "optB88-vdW": -0.05, "RPBE": 0.28, "range": "0.33 eV, 300% of their mean size (0.11 eV without RPBE)", "signs": "differ"}, "in_rev-vdW-DF2": {"bonded": "Ir to 1 Si; C to 2 Si; O to 1 Si; Cl to 1 Si", "bonded_on_the_clean_face": "Ir to 2 Ir and 1 Si; C to 1 Ir; Cl to 1 Si", "bonds_to_the_slab_Å": {"Ir1–Si(l)": [2.49], "C2–Si(l)": [1.89, 1.99], "O3–Si(s)": [1.72], "Cl8–Si(s)": [2.46]}, "own_bonds_Å": {"Ir1–C2": 2.09, "C2–O3": 1.44, "Ir1–C4": 1.85, "C4–O5": 1.15, "Ir1–C6": 1.92, "C6–O7": 1.15, "Ir1–Cl8": 2.46}, "bader_charge_e": -2.57, "bader_charges_e": {"Ir1": 0.45, "C2": -0.95, "O3": -1.26, "C4": 1.0, "O5": -1.08, "C6": 0.95, "O7": -1.1, "Cl8": -0.58}, "work_function_eV": {"the_layer_alone": 4.72, "with_it": 4.86}, "structure_Å": "Ir1 0.00 0.00 3.24; C2 1.46 0.15 1.75; O3 2.65 -0.66 1.67; C4 1.03 -1.28 4.08; O5 1.69 -2.07 4.61; C6 -1.53 -0.28 4.37; O7 -2.43 -0.51 5.05; Cl8 -1.24 1.93 2.34; Si(l) 0.01 -0.94 0.93; Si(l) 1.88 1.77 0.88; Si(s) 2.99 -0.88 -0.01; Si(s) -1.68 2.08 -0.07"}, "doubts": ["Some of these results are doubtful; see the notes after them."], "notes_on_the_results": {"doubts": ["In rev-vdW-DF2 1 of 5 starts of IrCl(CO)3* didn't stay as they were. The lowest of those became Ir(CO)3* + Cl*, 0.77 eV below the given state, which may be short-lived.", "On PET-MAD 27 of 112 starts of IrCl(CO)3* broke up, so it may split as it lands. Its state is only the lowest that stayed whole.", "In rev-vdW-DF2 3 of 5 starts of IrCl(CO)3* on the clean face didn't stay as they were. The lowest of those became IrCl(CO)2* + CO*, 0.33 eV below the given state, which may be short-lived.", "On PET-MAD 38 of 112 starts of IrCl(CO)3* on the clean face broke up, so it may split as it lands. Its state is only the lowest that stayed whole."]}, "run_times": ["a search for a fragment's layers with the learned potential PET-MAD (132 atoms): 5,184 s on 16 vCPUs (AMD EPYC).", "anneals by molecular dynamics, and relaxations with a learned potential, and not DFT (108 atoms): 85 s on one shared H100.", "relaxations with a learned potential, and not DFT, 2 runs (108 to 116 atoms): 2 to 25 s each on one shared H100.", "rev-vdW-DF2 relaxation of a slab in our DFT code, 10 runs (108 to 116 atoms): 117 to 546 s each on 16 vCPUs (AMD EPYC, Intel Xeon).", "rev-vdW-DF2 single point on a slab in our DFT code, with a search for lower electronic states, 5 runs (108 to 116 atoms): 108 to 373 s each on 16 vCPUs (AMD EPYC, Intel Xeon).", "a search for a fragment's poses with the learned potential PET-MAD (116 atoms): 1,620 s on 16 vCPUs (AMD EPYC).", "r²SCAN+rVV10 single point on a slab in our DFT code, with a search for lower electronic states, 2 runs (108 to 116 atoms): 137 to 159 s each on 16 vCPUs (AMD EPYC).", "optB88-vdW single point on a slab in our DFT code, with a search for lower electronic states, 2 runs (108 to 116 atoms): 44 to 57 s each on 16 vCPUs (AMD EPYC).", "RPBE single point on a slab in our DFT code, with a search for lower electronic states, 2 runs (108 to 116 atoms): 33 to 56 s each on 16 vCPUs (AMD EPYC).", "rev-vdW-DF2 force constants of an adsorbate by finite differences in our DFT code, 2 runs (116 atoms): 498 to 523 s each on 16 vCPUs (AMD EPYC)."]}